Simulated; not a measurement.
{"formula": "LiEu2(CN2)I3", "space_group": "Fd-3m", "property": "phonon spectrum", "method": {"name": "harmonic phonons by finite displacements in r²SCAN", "program": "The DFT code for the forces and phonopy 4.13 for the interpolation, with our own scripts for the force constants and sums", "known_error": "In our tests of r²SCAN on magnetic insulators, mostly with a U, the highest optical frequency at Γ, without any longitudinal shift, was typically 1% from the measured one and at worst 35% (17 crystals), and the entropy, which lacks the spins' part, up to 22% too low (4)."}, "notes": ["The force constants are from frozen waves at 2 distinct wavevectors, on a superlattice that is at least 15 Å across.", "The LO–TO splitting is from Born charges and ε∞ found by perturbation theory with PBEsol+U, on the crystal as relaxed in PBEsol+U, with a U of 8.8 eV on Eu, so the longitudinal modes and the highest frequency are less sure than the rest.", "The sums over the modes are given whether or not the crystal survives to each temperature, and leave out anharmonicity, thermal expansion and the spins' part.", "An instability between the calculated wavevectors could be missed, as could a weak one to a uniform strain.", "The Debye temperature is that of a Debye spectrum with the same mean frequency, and can lie far from the usual one, which rests on the sound waves.", "The dispersion's lines are in the reciprocal axes of the conventional cell, and run from Γ up to the wave that doubles the primitive cell. A point with * is interpolated, which is least sure for the lowest branches, and can make a real mode imaginary. At ζ = 0 the longitudinal modes have their shift for that direction. Only the lowest and the highest modes are listed, and … stands for the rest.", "The values leave out spin–orbit coupling.", "The remaining notes are on the crystal's structure and ground state.", "r²SCAN can make the volume of a compound of divalent Eu 5% too small.", "r²SCAN puts europium's filled 4f states too high, so the real gap may be much wider than r²SCAN's.", "With spin–orbit coupling a gap in r²SCAN is usually too narrow, so it needn't be nearer the real one than the gap without.", "r²SCAN can choose the wrong magnetic order, or give one to a crystal that really has none."], "caution": "The crystal's structure or ground state is in some doubt; see the notes after the results.", "structure": {"origin_choice": 2, "cell": {"a": 15.193}, "sites": [["Li", "16c", 0, 0, 0], ["Eu", "32e", 0.283, 0.283, 0.283], ["C", "16d", 0.5, 0.5, 0.5], ["N", "32e", 0.4532, 0.4532, 0.4532], ["I", "48f", 0.3246, 0.125, 0.125]], "relaxed_in": "r²SCAN", "starting_structure": "a measured one from the Crystallography Open Database"}, "values": {"has_imaginary_modes": false, "highest_frequency_cm-1": 2072, "optical_frequencies_at_gamma_cm-1": [43, 43, 43, 45, 45, 46, 46, 46, 49, 49, 49, 49, 49, 54, 54, 54, 60, 60, 60, 64, 64, 64, 65, 65, 65, 73, 74, 74, 74, 76, 76, 78, 79, 79, 79, 80, 80, 80, 82, 82, 89, 89, 89, 89, 89, 89, 93, 93, 93, 104, 104, 104, 109, 110, 110, 110, 127, 191, 191, 191, 206, 206, 206, 208, 208, 208, 213, 215, 215, 215, 225, 225, 230, 230, 230, 258, 259, 259, 259, 263, 263, 263, 265, 265, 274, 274, 294, 294, 294, 648, 648, 648, 650, 650, 652, 652, 652, 1283, 1283, 1283, 1286, 2015, 2015, 2015, 2072], "frequencies_at_zone_boundary_cm-1": {"X": [30, 30, 35, 35, 43, 43, 44, 44, 44, 44, 51, 51, 52, 52, 53, 53, 57, 57, 58, 58, 62, 62, 62, 62, 63, 63, 67, 67, 70, 70, 74, 74, 77, 77, 80, 80, 84, 84, 85, 85, 85, 85, 86, 86, 87, 87, 88, 88, 89, 89, 93, 93, 98, 98, 103, 103, 107, 107, 121, 121, 194, 194, 208, 208, 209, 209, 216, 216, 219, 219, 220, 220, 226, 226, 229, 229, 233, 233, 242, 242, 243, 243, 259, 259, 270, 270, 282, 282, 288, 288, 293, 293, 649, 649, 649, 649, 651, 651, 652, 652, 1283, 1283, 1285, 1285, 2013, 2013, 2051, 2051]}, "dispersion_cm-1": {"(ζ, 0, 0)": {"ζ = 0": [0, 0, 0, 43, 43, 43, 45, 45, 46, 46, 46, 49, 49, 49, 49, 54, 54, 54, 58, 61, 61, 61, 64, 64, 65, 65, 65, 65, 73, 74, 74, 74, 76, 76, "…", 1283, 1283, 1283, 1286, 2015, 2015, 2029, 2072], "ζ = 1/2*": [17, 17, 35, 41, 41, 43, 45, 47, 47, 48, 48, 49, 49, 50, 51, 54, 55, 55, 58, 58, 58, "…", 1284, 1286, 2014, 2014, 2036, 2066], "ζ = 1": [30, 30, 35, 35, 43, 43, 44, 44, 44, 44, 51, 51, 52, 52, 53, 53, 57, 57, 58, 58, 62, 62, 62, 62, 63, 63, 67, 67, 70, 70, "…", 652, 652, 1283, 1283, 1285, 1285, 2013, 2013, 2051, 2051]}, "(ζ, ζ, 0)": {"ζ = 0": [0, 0, 0, 43, 43, 43, 45, 45, 46, 46, 46, 49, 49, 49, 49, 54, 54, 54, 58, 61, 61, 61, 64, 64, 65, 65, 65, 65, 73, 74, 74, 74, 76, 76, "…", 1283, 1283, 1283, 1286, 2015, 2015, 2029, 2072], "ζ = 1/2*": [24, 27, 39, 42, 42, 43, 44, 45, 45, 46, 49, 49, 50, 51, 51, 52, "…", 1286, 2014, 2014, 2039, 2062], "ζ = 1": [30, 30, 35, 35, 43, 43, 44, 44, 44, 44, 51, 51, 52, 52, 53, 53, 57, 57, 58, 58, 62, 62, 62, 62, 63, 63, 67, 67, 70, 70, "…", 652, 652, 1283, 1283, 1285, 1285, 2013, 2013, 2051, 2051]}, "(ζ, ζ, ζ)": {"ζ = 0": [0, 0, 0, 43, 43, 43, 45, 45, 46, 46, 46, 49, 49, 49, 49, 54, 54, 54, 58, 61, 61, 61, 64, 64, 65, 65, 65, 65, 73, 74, 74, 74, 76, 76, "…", 1283, 1283, 1283, 1286, 2015, 2015, 2029, 2072], "ζ = 1/4*": [16, 16, 30, 43, 43, 43, 44, 44, 46, 46, 48, 48, 48, 52, 52, 53, 54, 54, 59, 61, 61, 64, 64, "…", 1284, 1286, 2014, 2014, 2033, 2068], "ζ = 1/2*": [28, 28, 36, 36, 42, 44, 44, 45, 45, 48, 50, 50, 51, 51, 52, 52, 56, 56, 57, 62, 63, 64, 64, "…", 1285, 1285, 2014, 2014, 2038, 2063]}}, "density_of_states": {"bin_width_cm-1": 200, "percent_of_modes": [58, 28, 0, 7, 0, 0, 4, 0, 0, 0, 4]}, "mean_frequency_cm-1": 282, "mean_frequency_by_element_cm-1": {"Li": 220, "Eu": 79, "C": 843, "N": 549, "I": 72}, "debye_temperature_of_the_mean_frequency_K": 540, "widest_gap_cm-1": 727, "branch_groups": [{"branches": 60, "range_cm-1": [0, 127], "kinetic_energy_percent": {"I": 59, "Eu": 39}}, {"branches": 32, "range_cm-1": [191, 295], "kinetic_energy_percent": {"N": 49, "Li": 36, "C": 11}}, {"branches": 8, "range_cm-1": [648, 654], "kinetic_energy_percent": {"C": 67, "N": 33}}, {"branches": 4, "range_cm-1": [1283, 1286], "kinetic_energy_percent": {"N": 100}}, {"branches": 2, "range_cm-1": [2013, 2015], "kinetic_energy_percent": {"C": 72, "N": 28}}, {"branches": 2, "range_cm-1": [2029, 2072], "kinetic_energy_percent": {"C": 71, "N": 29}}], "zero_point_energy_meV_per_atom": 52.4, "vibrational_free_energy_meV_per_atom": {"50 K": 51, "100 K": 45, "200 K": 21, "298 K": -12, "600 K": -153, "1000 K": -397}, "vibrational_entropy_J_per_K_mol_atoms": {"50 K": 7.1, "100 K": 16.1, "200 K": 28.4, "298 K": 36.6, "600 K": 52.2, "1000 K": 64.3}, "isochoric_heat_capacity_J_per_K_mol_atoms": {"50 K": 10.2, "100 K": 15.7, "200 K": 19.7, "298 K": 21.3, "600 K": 23.1, "1000 K": 24.1}, "isochoric_specific_heat_at_298_K_J_per_g_K": 0.262, "mean_on_site_force_constant_N_per_m": {"Li": 20, "Eu": 70, "C": 840, "N": 463, "I": 43}, "rms_displacement_along_one_axis_at_298_K_Å": {"Li": 0.176, "Eu": 0.119, "C": 0.105, "N": 0.117, "I": 0.131}, "rms_displacement_along_one_axis_at_0_K_Å": {"Li": 0.108, "Eu": 0.041, "C": 0.059, "N": 0.064, "I": 0.046}}, "ground_state": {"method": "r²SCAN", "program": "dft", "energy_above_hull_meV_per_atom": 0, "magnetic_order": "ferromagnetic"}, "notes_on_the_results": {"notes": ["The optical frequencies at Γ are without the shift of the longitudinal modes, which takes none above the highest.", "The zone's boundary is listed only where a wave doubles the cell. The softest mode there has 48% of its kinetic energy on I and 47% on Eu, and moves the atoms mostly across the wavevector.", "The forces are those of its calculated ferromagnetic order at 0 K.", "The remaining notes are on the crystal's structure and ground state.", "The competing phase LiI in space group P6_3mc has its ions in tetrahedra, and isn't the usual form, which is rock salt.", "The ground state's band edges weren't searched for again with spin–orbit coupling, so its gap with that may be too wide."]}, "run_times": {"this_property": ["r²SCAN single point, 20 runs (spin-polarised): from 29 s (36 atoms, 32 k-points) to 7.6 min (72 atoms, 16 k-points) on 16 vCPUs (Intel Xeon), summing to 74 min.", "PBEsol+U single point (36 atoms, 16 k-points, spin-polarised): 25 s on 4 vCPUs (Intel Xeon).", "PBEsol+U single point (36 atoms, 4×4×4 k-mesh, spin-polarised): 42 s on 16 vCPUs (Intel Xeon).", "PBEsol+U relaxation (36 atoms, 16 k-points, spin-polarised, 6 steps): 16 s on 16 vCPUs (Intel Xeon).", "PBEsol+U single point with band energies, 2 runs (36 atoms, 4×4×4 k-mesh, spin-polarised): 28 s (bands at 5 k-points) and 37 s (bands at 8 k-points) on 16 vCPUs (Intel Xeon).", "PBEsol+U DFPT permittivity and Born charges with their ground state (36 atoms, 16 k-points, further k-points of its own for the field's response, spin-polarised): 2.1 min on 16 vCPUs (Intel Xeon).", "phonopy, phonon spectrum and thermal properties from given force constants (36 atoms): 6 s on 4 vCPUs (AMD EPYC).", "phonopy, phonon density of states from given force constants (36 atoms): 3 s on 4 vCPUs (AMD EPYC).", "phonopy, phonon dispersion from given force constants (36 atoms): 3 s on 4 vCPUs (AMD EPYC).", "Together these used 21 vCPU-hours."]}}